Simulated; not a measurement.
{"material": "amorphous SiO₂/largely crystalline HfO₂ with an oxide layer of 75% Cs and 25% Mg", "family": "dipole layers between amorphous silica and largely crystalline hafnia", "design": {"dopant": "Cs", "codopant": "Mg", "share": 25}, "added_cations_1e14_per_cm2": {"Cs": 5.44, "Mg": 1.81}, "method": "Learned potentials made this structure. NEP89 quenched the two films, and PET-MAD relaxed them, and then, with every mass set to 25 u, melted the middle of the stack at 5000 K, held it at 3200 K for 4.5 ps, cooled it to 1400 K in 9 ps and then to 100 K, and relaxed it. r²SCAN at 500 eV (PAW, Γ point, dipole correction) then relaxed it for up to 12 steps, towards 0.12 eV/Å. Atoms tagged 0 stayed where the potentials put them, and those tagged 2 moved as one body. The undoped stacks' and crystalline oxides' values were calculated beforehand in the DFT code, with the same PAW files. A threshold shift is the vacuum step of a blank, which is the same stack with a layer of HfO₂, less this stack's.", "check_against_measurements": "This method missed its check: for six elements, differences between mean shifts were 0.32 V off, where 0.25 was allowed and predicting no change gives 0.44. That supports a large change's direction, and not its size. The other quantities are unchecked. No measured shift was compared for Cs.", "limits": "There is no silicon channel, gate metal or fixed charge, and the layer was put at the interface by hand. The potentials have no explicit long-range electrostatics. PET-MAD's energies favour large dipoles more than r²SCAN's do, so it probably exaggerates differences between layers. The slab's free faces can set its gap. The melt's height is fixed by an assumed volume for each oxide, which the added thickness mostly repeats.", "note": "This is one small glass. Its step scatters from glass to glass by 0.6 to 1.2 V, depending on the layer, so only the mean of many is a prediction. A state's shares are as the DFT code divides it among the atoms, and another division would give other shares.", "zero_of_the_shifts": "The blank only adds HfO₂ to HfO₂, which should shift nothing, yet its vacuum step lies 0.26 ± 0.05 V from that of the stack with no layer, for an unknown cause. So the zero of these shifts is unsure by about that much, and those from the blank were mostly more negative than the measured ones.", "threshold_shift_of_all_cells_V": {"mean": -1.752, "standard_error": 0.116, "cells": 122, "mean_from_the_stack_with_no_layer": -1.481}, "r2SCAN": {"vacuum_step_hafnia_less_silica_eV": -0.038, "slab_gap_eV": 3.744, "highest_filled_state_shares": {"O": 0.95, "Si": 0.0, "Hf": 0.05, "Cs": 0.0, "Mg": 0.0}, "lowest_empty_state_shares": {"O": 0.5, "Si": 0.05, "Hf": 0.05, "Cs": 0.32, "Mg": 0.07}, "threshold_shift_V": -1.35, "largest_force_left_eV_per_angstrom": 0.463, "dopants": {"Cs": {"effective_coordination_number": 5.89, "oxygen_bond_angstrom": 3.078, "share_of_its_oxygens_on_Si": 0.65, "share_of_its_oxygens_on_Hf": 0.35}, "Mg": {"effective_coordination_number": 3.0, "oxygen_bond_angstrom": 1.888, "share_of_its_oxygens_on_Si": 0.33, "share_of_its_oxygens_on_Hf": 0.67}}, "Si_O_Si_bridges": 46, "oxygens_on_one_Si": 4, "O_O_bonds": 0}, "structure_from_the_learned_potentials": {"cell_angstrom": [10.5, 10.5, 30.0], "elements": "O O O Si O O Si Si O O O O O O Si O O Si Si O O O Si O O Si Si Si Si O O O Si Si O O O O O O O O O Si O Si O O O O O O Si Si Si O Si O Si O Si O O Si O Si Si O O O O O O O Hf O O O Hf O O O Hf O O O O Hf Hf Hf O Hf Hf Hf O Hf Hf O Hf O Hf Hf O O O Hf Hf O O O O O Hf O O O Hf O O O Hf Hf O Hf O Hf Hf O O O O O O O O O Hf O O O O O O O O Cs Mg Cs Cs Cs O Cs O Mg Cs O O", "tags": "0010101110110011100001100000111101010111100011001100110001111111000011002121222112111212221121211121112122122111121222122221211111122211222212121111111111111", "positions_angstrom": [[1.993, 1.491, 8.901], [4.124, 2.274, 7.504], [2.358, 8.926, 12.164], [9.264, 4.665, 5.98], [8.51, 9.01, 14.036], [5.684, 2.677, 5.473], [5.609, 0.076, 9.305], [3.67, 3.868, 11.258], [7.047, 0.898, 9.692], [8.797, 4.752, 7.535], [7.422, 8.227, 11.987], [0.915, 5.726, 9.714], [2.145, 7.383, 7.964], [10.11, 0.345, 8.657], [6.309, 5.227, 10.568], [10.306, 9.098, 12.403], [3.487, 3.598, 9.695], [0.971, 0.713, 7.894], [4.201, 2.12, 5.898], [4.209, 0.537, 5.536], [8.827, 8.846, 5.99], [3.595, 2.482, 12.09], [8.507, 0.028, 9.322], [0.707, 1.694, 6.611], [6.186, 9.282, 5.969], [2.077, 8.446, 6.732], [9.853, 7.606, 6.299], [4.667, 9.713, 6.357], [4.665, 1.249, 11.872], [4.839, 8.073, 12.281], [7.7, 5.122, 11.42], [6.561, 4.563, 9.122], [0.854, 7.152, 8.929], [8.801, 3.93, 11.345], [7.365, 2.613, 7.604], [5.119, 4.551, 11.452], [4.688, 10.034, 7.946], [4.178, 0.068, 12.847], [0.854, 6.717, 12.207], [0.894, 8.274, 10.094], [3.58, 8.578, 14.571], [10.065, 7.369, 7.926], [2.804, 2.816, 5.325], [7.881, 3.848, 8.521], [4.568, 0.929, 10.272], [7.527, 1.676, 13.078], [1.689, 9.894, 7.336], [1.978, 3.761, 7.602], [10.328, 4.366, 11.665], [5.948, 6.744, 10.36], [3.549, 8.567, 6.056], [7.71, 10.076, 7.993], [3.731, 8.984, 13.066], [1.013, 5.399, 11.303], [2.926, 2.761, 8.471], [8.186, 3.61, 5.307], [1.425, 3.113, 6.217], [5.776, 9.189, 10.07], [8.627, 9.322, 12.433], [8.847, 9.598, 10.532], [6.042, 8.121, 11.194], [8.473, 2.918, 12.526], [8.32, 0.442, 12.466], [0.965, 8.27, 11.717], [9.304, 6.249, 5.563], [7.235, 2.443, 5.981], [7.643, 9.903, 6.382], [7.726, 0.898, 5.691], [8.769, 3.358, 9.814], [2.423, 4.751, 11.755], [0.268, 4.088, 5.646], [0.856, 7.983, 5.748], [8.313, 4.813, 24.641], [9.295, 10.198, 18.999], [1.769, 3.06, 24.265], [6.998, 6.0, 18.717], [8.31, 1.313, 24.636], [0.297, 10.061, 22.879], [9.684, 8.31, 23.166], [1.358, 10.012, 19.286], [4.206, 1.391, 21.023], [0.295, 3.062, 22.877], [8.386, 5.567, 17.27], [6.939, 1.073, 20.346], [9.525, 8.32, 20.993], [3.02, 10.068, 22.681], [3.806, 8.354, 21.007], [1.769, 10.061, 24.267], [1.77, 6.559, 24.26], [7.02, 6.56, 24.268], [7.418, 4.222, 16.273], [2.794, 3.066, 20.54], [4.435, 8.313, 23.163], [0.056, 8.415, 18.865], [3.064, 8.313, 24.633], [8.096, 9.915, 20.61], [8.055, 6.575, 20.512], [7.012, 8.303, 20.308], [7.016, 3.06, 24.265], [5.717, 1.222, 17.179], [7.992, 3.022, 20.553], [5.372, 1.497, 19.067], [0.62, 1.312, 24.693], [10.32, 4.847, 17.285], [3.064, 4.81, 24.631], [9.683, 1.311, 23.165], [0.213, 1.235, 19.609], [5.872, 8.314, 24.693], [5.545, 3.06, 22.875], [9.478, 6.535, 19.03], [4.137, 10.39, 18.934], [9.386, 2.893, 19.081], [3.011, 10.192, 20.522], [3.022, 6.562, 22.677], [6.696, 3.185, 18.977], [5.548, 6.562, 22.879], [4.431, 1.31, 23.165], [0.622, 4.814, 24.691], [1.614, 7.264, 19.269], [8.271, 10.061, 22.682], [7.018, 10.061, 24.265], [9.681, 4.811, 23.166], [8.314, 8.311, 24.639], [5.5, 4.773, 19.453], [0.622, 8.308, 24.692], [3.026, 6.542, 20.431], [0.146, 4.56, 19.244], [0.138, 8.559, 16.938], [1.675, 1.354, 20.973], [9.393, 1.316, 21.11], [9.428, 4.713, 20.939], [8.27, 6.561, 22.683], [0.298, 6.56, 22.871], [5.871, 4.811, 24.69], [4.2, 4.769, 21.069], [4.143, 3.155, 19.01], [4.434, 4.811, 23.161], [5.869, 1.31, 24.692], [3.016, 3.056, 22.678], [3.062, 1.312, 24.641], [4.197, 6.203, 18.871], [8.267, 3.064, 22.681], [1.732, 4.844, 20.482], [5.55, 10.062, 22.872], [8.161, 7.083, 16.185], [2.255, 6.488, 16.267], [6.675, 2.491, 16.2], [3.049, 0.35, 16.242], [5.746, 8.426, 17.506], [10.009, 2.315, 15.93], [1.365, 2.826, 18.936], [0.756, 1.274, 11.626], [6.898, 4.836, 20.951], [9.296, 8.447, 15.588], [6.462, 6.234, 14.121], [7.439, 1.767, 14.642], [6.081, 1.82, 12.343]]}, "structure_after_r2SCAN": {"cell_angstrom": [10.5, 10.5, 30.0], "elements": "O O O Si O O Si Si O O O O O O Si O O Si Si O O O Si O O Si Si Si Si O O O Si Si O O O O O O O O O Si O Si O O O O O O Si Si Si O Si O Si O Si O O Si O Si Si O O O O O O O Hf O O O Hf O O O Hf O O O O Hf Hf Hf O Hf Hf Hf O Hf Hf O Hf O Hf Hf O O O Hf Hf O O O O O Hf O O O Hf O O O Hf Hf O Hf O Hf Hf O O O O O O O O O Hf O O O O O O O O Cs Mg Cs Cs Cs O Cs O Mg Cs O O", "tags": "0010101110110011100001100000111101010111100011001100110001111111000011002121222112111212221121211121112122122111121222122221211111122211222212121111111111111", "positions_angstrom": [[1.993, 1.491, 8.901], [4.124, 2.274, 7.504], [2.434, 8.589, 12.203], [9.264, 4.665, 5.98], [8.718, 8.357, 14.086], [5.684, 2.677, 5.473], [5.562, 0.017, 9.342], [3.672, 3.822, 11.265], [6.924, 0.945, 9.618], [8.797, 4.752, 7.535], [7.604, 8.186, 11.87], [0.867, 5.697, 9.688], [2.145, 7.383, 7.964], [10.11, 0.345, 8.657], [6.334, 5.178, 10.66], [10.367, 9.075, 12.407], [3.521, 3.556, 9.698], [0.971, 0.713, 7.894], [4.201, 2.12, 5.898], [4.209, 0.537, 5.536], [8.827, 8.846, 5.99], [3.604, 2.462, 12.12], [8.461, 0.134, 9.325], [0.707, 1.694, 6.611], [6.186, 9.282, 5.969], [2.077, 8.446, 6.732], [9.853, 7.606, 6.299], [4.667, 9.713, 6.357], [4.558, 1.129, 11.964], [5.046, 8.372, 12.414], [7.718, 4.961, 11.503], [6.614, 4.627, 9.161], [0.854, 7.152, 8.929], [8.782, 3.746, 11.34], [7.365, 2.613, 7.604], [5.14, 4.44, 11.479], [4.688, 10.034, 7.946], [3.821, 0.099, 12.964], [0.701, 6.591, 12.18], [0.881, 8.233, 10.127], [3.572, 8.517, 14.675], [10.065, 7.369, 7.926], [2.804, 2.816, 5.325], [7.881, 3.848, 8.521], [4.484, 0.725, 10.382], [7.473, 1.524, 13.235], [1.689, 9.894, 7.336], [1.978, 3.761, 7.602], [10.317, 4.199, 11.652], [5.91, 6.69, 10.614], [3.549, 8.567, 6.056], [7.71, 10.076, 7.993], [3.708, 8.955, 13.178], [0.95, 5.299, 11.265], [2.926, 2.761, 8.471], [8.186, 3.61, 5.307], [1.425, 3.113, 6.217], [5.902, 9.086, 9.981], [8.71, 9.139, 12.667], [8.853, 10.001, 10.688], [6.137, 8.157, 11.244], [8.453, 2.606, 12.408], [8.279, 0.152, 13.087], [0.969, 8.141, 11.754], [9.304, 6.249, 5.563], [7.235, 2.443, 5.981], [7.643, 9.903, 6.382], [7.726, 0.898, 5.691], [8.766, 3.279, 9.776], [2.399, 4.713, 11.706], [0.268, 4.088, 5.646], [0.856, 7.983, 5.748], [7.889, 5.0, 24.916], [8.906, 10.357, 19.273], [1.345, 3.247, 24.54], [6.59, 6.161, 18.989], [7.887, 1.501, 24.912], [-0.127, 10.248, 23.154], [9.26, 8.498, 23.441], [0.965, 10.17, 19.59], [3.813, 1.584, 21.277], [-0.129, 3.25, 23.153], [7.997, 5.752, 17.578], [6.536, 1.239, 20.553], [9.119, 8.502, 21.267], [2.596, 10.255, 22.957], [3.408, 8.547, 21.269], [1.346, 10.248, 24.542], [1.346, 6.747, 24.536], [6.596, 6.748, 24.544], [7.24, 4.352, 16.458], [2.402, 3.238, 20.804], [4.012, 8.5, 23.438], [-0.337, 8.585, 19.176], [2.64, 8.5, 24.908], [7.696, 10.103, 20.884], [7.643, 6.755, 20.802], [6.615, 8.488, 20.57], [6.592, 3.247, 24.54], [5.411, 1.433, 17.371], [7.599, 3.207, 20.823], [4.994, 1.696, 19.256], [0.197, 1.499, 24.968], [9.974, 5.125, 17.553], [2.64, 4.997, 24.906], [9.259, 1.498, 23.441], [-0.183, 1.42, 19.869], [5.448, 8.502, 24.968], [5.122, 3.247, 23.15], [9.059, 6.72, 19.313], [3.72, 10.611, 19.154], [8.997, 3.105, 19.365], [2.634, 10.389, 20.785], [2.598, 6.75, 22.952], [6.312, 3.386, 19.245], [5.124, 6.75, 23.154], [4.007, 1.497, 23.44], [0.199, 5.001, 24.966], [1.204, 7.414, 19.577], [7.847, 10.248, 22.957], [6.595, 10.248, 24.54], [9.258, 4.999, 23.441], [7.89, 8.498, 24.914], [5.096, 4.949, 19.744], [0.199, 8.496, 24.967], [2.631, 6.723, 20.727], [-0.236, 4.757, 19.527], [-0.155, 8.689, 17.238], [1.271, 1.536, 21.231], [8.985, 1.496, 21.37], [9.021, 4.915, 21.213], [7.846, 6.748, 22.958], [-0.126, 6.748, 23.146], [5.448, 4.998, 24.965], [3.792, 4.948, 21.343], [3.754, 3.342, 19.259], [4.011, 4.998, 23.436], [5.446, 1.498, 24.967], [2.593, 3.244, 22.953], [2.638, 1.5, 24.916], [3.794, 6.383, 19.151], [7.844, 3.252, 22.956], [1.34, 5.021, 20.762], [5.126, 10.249, 23.148], [7.674, 7.292, 16.532], [2.033, 6.68, 16.702], [6.571, 2.57, 16.406], [2.583, 0.275, 16.51], [5.38, 8.597, 17.812], [9.9, 3.32, 15.415], [0.978, 3.017, 19.208], [0.764, 1.137, 11.614], [6.484, 5.018, 21.242], [9.025, 8.432, 15.918], [6.432, 6.275, 14.213], [7.341, 1.976, 14.744], [6.05, 1.473, 12.441]]}, "run_times": ["melt and quench of 2 cells with the learned potential PET-MAD, 64 runs (157 atoms): 2,923 to 5,324 s each on 4 vCPUs (AMD EPYC, Intel Xeon).", "r²SCAN relaxation, 126 runs (157 atoms): 111 to 1,093 s each on 16 vCPUs (AMD EPYC, Intel Xeon).", "HSE06 single point, 4 runs (157 atoms): 379 to 848 s each on 16 vCPUs (AMD EPYC, Intel Xeon)."]}